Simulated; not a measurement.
{"formula": "La6Rh2N", "space_group": "P2_1/c", "property": "plasma frequency and Fermi velocity", "method": {"name": "r²SCAN", "program": "The DFT code and BoltzTraP2 26.3.1", "known_error": "In our tests on 28 metals, its plasma frequencies missed the measured ones by 13% in the median and were mostly too high, most of all in the magnets Fe and FeSn, at 1.7 and 2.6 times the measured."}, "notes": ["BoltzTraP2 interpolated the bands from 13679 irreducible k-points. The sums over the Fermi surface are at 300 K, without spin–orbit coupling. The plasma frequency is Drude's, unscreened. All electrons are taken to have one mean free path λ, which isn't calculated. Correlations that make electrons heavier are left out.", "These are the figures of the magnetic order that is given, and can change much with that order."], "caution": "The crystal's structure or ground state is in some doubt; see the notes after the results.", "structure": {"cell": {"a": 6.777, "b": 7.302, "c": 12.038, "beta": 122.42}, "sites": [["La", "4e", 0.1065, 0.1864, 0.4376], ["La", "4e", 0.2524, 0.6593, 0.4355], ["La", "4e", 0.3562, 0.0561, 0.2366], ["Rh", "4e", 0.1961, 0.1064, 0.7418], ["N", "2a", 0, 0, 0]], "relaxed_in": "r²SCAN", "starting_structure": "a calculated one from the Alexandria database"}, "values": {"plasma_frequency_eV": 1.6, "rms_fermi_velocity_1e5_m_per_s": 1.73, "resistivity_times_mean_free_path_1e-16_ohm_m2": 36.2, "lowest_plasma_frequency_eV": 1.4, "highest_plasma_frequency_eV": 1.72, "resistivity_times_mean_free_path_along_best_axis_1e-16_ohm_m2": 31.2, "resistivity_times_mean_free_path_along_worst_axis_1e-16_ohm_m2": 46.1, "spin_polarisation_of_current_percent": -4}, "ground_state": {"method": "r²SCAN", "program": "dft", "energy_above_hull_meV_per_atom": 27, "magnetic_order": "ferromagnetic", "kind_of_order_is_decided_in_this_method": false}, "notes_on_the_results": {"notes": ["The plasma frequency is 1.72 eV along b, 1.66 at 13° from a and 1.40 at 13° from the normal to the ab plane, with a root mean square of 1.60.", "The resistivity times λ is 31.2 × 10⁻¹⁶ Ω m² along b, 34.4 at 15° from a and 46.1 at 15° from the normal to the ab plane, with a harmonic mean of 36.2.", "The mean plasma frequency is 1.11 eV for the majority spin and 1.15 eV for the minority spin, which add in squares. In these sums the two spins have 0.38 and 0.53 states per eV and atom, with root-mean-square velocities of 1.85 and 1.64 × 10⁵ m/s. With one relaxation time, the current's spin polarisation is 4%, in favour of the minority spin.", "The remaining notes are on the crystal's structure and ground state.", "The magnetic order is undecided, since the lowest states are too close to rank with confidence. DFT often gives a metal weak moments that the real one lacks, so this one's may not be real."]}, "run_times": {"this_property": ["r²SCAN single point with band energies, 62 runs (18 atoms, 200 k-points, spin-polarised): from 2.4 min (bands at 53 k-points) to 17 min (bands at 430 k-points) on 16 vCPUs, summing to 4.7 h.", "BoltzTraP2, band interpolation and Boltzmann transport, 5 runs (18 atoms, 23 bands): from 3 s (53 irreducible k-points) to 37 s (2,349 irreducible k-points) on 4 vCPUs (AMD EPYC), summing to 55 s.", "BoltzTraP2, band interpolation and Boltzmann transport, 2 runs (18 atoms): 2.2 min (23 bands, 6,448 irreducible k-points) and 12 min (24 bands, 13,679 irreducible k-points) on 32 vCPUs (AMD EPYC).", "Together these used 83 vCPU-hours."]}}